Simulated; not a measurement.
{"material": "amorphous Ni₅₄Ta₄₀P₆", "nominal_atomic_percent": {"Ni": 54.0, "P": 6.0, "Ta": 40.0}, "how_its_cells_were_made": "The learned potential PET-MAD-S 1.6 cooled 6 melts of about 100 atoms (starting temperature 2400 to 2600 K) at 27 to 28 K/ps, with its pressure corrected to DFT's, to 45% of their starting temperature, and then to 300 K in a few ps. VASP, in r²SCAN at one k-point, without spin, then relaxed each glass's atoms and volume at 0 K. So fast a quench leaves more disorder than a real glass has, and the composition may really crystallise or unmix.", "cell": "Number 5 of 6. One cell's values scatter about the glass's.", "atoms_in_the_cell": {"Ni": 54, "P": 6, "Ta": 40}, "structure": {"method": "A learned potential's quench, relaxed in r²SCAN by VASP.", "cubic_cell_side_angstrom": 11.076, "positions_angstrom": {"Ni": [[3.57, 3.37, 8.05], [2.78, 9.55, 6.93], [4.57, 0.41, 6.27], [3.7, 7.24, 6.22], [4.73, 9.25, 5.39], [1.59, 10.27, 2.62], [0.22, 4.33, 4.35], [10.79, 2.93, 2.37], [8.52, 9.72, 1.96], [3.37, 2.26, 5.27], [2.06, 9.05, 0.54], [1.71, 5.97, 5.55], [6.95, 3.23, 3.05], [0.83, 7.91, 2.27], [8.02, 1.81, 7.74], [8.14, 6.37, 5.72], [8.44, 7.55, 3.54], [1.33, 2.5, 9.16], [7.01, 5.7, 2.77], [3.07, 6.27, 3.55], [10.5, 2.86, 10.79], [10.19, 3.43, 8.34], [10.83, 9.84, 0.76], [9.97, 3.0, 5.9], [3.72, 4.21, 1.01], [6.04, 6.98, 10.71], [0.28, 10.38, 7.37], [1.56, 3.59, 0.32], [2.87, 5.72, 7.87], [6.85, 0.42, 6.11], [4.13, 8.3, 11.07], [7.23, 5.46, 9.47], [4.77, 6.33, 1.73], [7.26, 2.01, 1.08], [5.66, 1.06, 10.88], [3.54, 8.43, 2.5], [9.51, 5.0, 10.22], [8.72, 3.85, 1.43], [6.68, 8.15, 6.36], [5.46, 9.81, 7.64], [5.86, 3.55, 8.96], [6.82, 7.87, 8.7], [6.55, 10.95, 1.87], [10.42, 5.48, 6.52], [1.73, 4.49, 2.51], [3.76, 10.76, 9.71], [7.78, 0.38, 9.85], [5.0, 2.24, 1.71], [2.27, 7.15, 9.76], [7.69, 2.49, 5.31], [8.31, 6.4, 0.68], [6.45, 4.74, 5.01], [3.96, 4.87, 5.76], [0.9, 10.25, 5.28]], "P": [[0.14, 1.64, 7.24], [5.18, 9.76, 3.28], [0.16, 0.82, 2.35], [9.74, 7.81, 1.79], [10.27, 8.97, 8.64], [2.37, 3.93, 4.44]], "Ta": [[9.3, 0.82, 0.77], [2.13, 8.31, 4.58], [5.76, 5.86, 7.36], [9.17, 6.69, 8.41], [5.5, 7.04, 4.31], [2.57, 2.02, 2.39], [10.28, 9.8, 3.61], [4.27, 5.33, 9.9], [5.49, 2.94, 6.44], [4.66, 4.18, 3.33], [0.73, 1.58, 4.66], [8.1, 4.29, 7.15], [10.7, 5.3, 1.4], [8.78, 1.32, 3.35], [9.63, 8.44, 6.07], [6.31, 4.48, 0.72], [6.02, 9.72, 10.34], [8.01, 9.91, 7.87], [3.94, 10.8, 1.28], [5.59, 1.24, 3.9], [2.57, 0.95, 7.5], [1.37, 0.79, 0.14], [3.61, 2.33, 10.38], [4.13, 8.03, 8.53], [9.35, 0.41, 5.93], [8.57, 8.85, 10.63], [8.87, 4.52, 4.06], [1.39, 3.81, 6.79], [10.24, 0.66, 9.29], [5.7, 1.04, 8.49], [10.8, 6.77, 4.21], [0.99, 7.53, 7.42], [1.54, 9.71, 9.4], [0.84, 5.03, 9.5], [6.44, 8.2, 1.74], [3.16, 10.96, 4.34], [2.38, 6.38, 0.98], [10.98, 7.52, 10.61], [8.08, 2.95, 9.99], [7.42, 9.69, 4.48]]}}, "density": {"method": "The volume that VASP's r²SCAN gave after the learned potential's quench.", "known_error": "Against 31 measured amorphous metals it was 3% high on average, and its root-mean-square error in a change was 9%.", "g_per_cm3": 12.9}, "resistivity": {"method": "Calculated by the Kubo–Greenwood formula, in r²SCAN without spin, by our plane-wave PAW DFT code, at 500 eV on a shifted 3×3×3 mesh. The formula's delta function is broadened to a half-width of 0.1 eV at 1/e of its height. The conductivity is averaged over the axes. The structure is VASP's relaxed one, with no thermal motion, so the temperature enters only by the Fermi function. Spin–orbit coupling, localisation beyond the cell, and a real sample's impurities, voids and surfaces are left out.", "known_error": "It narrowly missed our bar on 93 measured amorphous metals with under 40% of Mn, Fe and Co. It was about 10% low on average, and the root-mean-square error of the logarithm was 26% (32% among films), against 53% for one constant. By a split made afterwards, the 71 that are based on transition metals give 21% against 28%, with 83% of clearly different pairs in the right order, where our bar is 85%. All ten that measure over 300 µΩ cm came out at 0.4 to 0.7 of that. Only one of the 93 held nitrogen, and none was a boride or phosphide of an early transition metal.", "at_300_k_microohm_cm": 168.0, "at_other_broadenings_microohm_cm": {"0.05 eV": 179.0, "0.2 eV": 167.0, "0.4 eV": 162.0}, "notes_on_the_results": {"cautions": ["Among the checked alloys that were calculated at 100 to 200 µΩ cm, one constant did as well as this method (22%), so a small difference from another such alloy may not be real."]}}, "density_of_states": {"method": "Our sums over the same levels, in r²SCAN without spin, by our plane-wave PAW DFT code, each broadened by exp(−x²/s²) with s = 0.15 eV, and counting both spins.", "known_error": "It wasn't checked against measurements. A measured Sommerfeld coefficient is larger than the bare one, by the electrons' coupling to vibrations and spins.", "at_the_fermi_level_per_ev_and_atom": 0.79}, "run_times": ["r²SCAN ground state and Kubo–Greenwood sums in our DFT code (100 atoms): 349 s on 16 vCPUs (AMD EPYC)."]}